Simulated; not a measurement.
{"formula": "Zr2CoRhAs2", "space_group": "Pm", "property": "electric field gradients and quadrupole couplings", "method": {"name": "r²SCAN", "program": "dft", "known_error": "In our tests on 74 crystals, 83 quadrupole couplings of various elements lay typically 10% from the measured ones, and within 25% four times in five, though small ones can be far off."}, "notes": ["The gradients are for atoms at rest. Vzz is the tensor's principal value of largest size. A coupling is the size of eQVzz/h, for the isotope's tabulated quadrupole moment Q (Stone, IAEA, INDC(NDS)-0833, 2021). A site's number counts its element's sites in the structure's order.", "The remaining notes are on the crystal's structure and ground state.", "r²SCAN puts the magnetic metals Cr, Fe and Co too low in energy beside many of their compounds, so one that has been made can seem unstable, most of all where that element is among its competing phases.", "The gap in r²SCAN is typically 20 to 30% too narrow, by our tests."], "values": {"sites": {"Zr1": {"Vzz_1e21_V_per_m2": 0.62, "asymmetry": 0.23, "isotope": "91Zr", "quadrupole_coupling_size_MHz": 2.64, "highest_NQR_line_MHz": 0.784}, "Zr2": {"Vzz_1e21_V_per_m2": -0.39, "asymmetry": 0.34, "isotope": "91Zr", "quadrupole_coupling_size_MHz": 1.66, "highest_NQR_line_MHz": 0.486}, "Zr3": {"Vzz_1e21_V_per_m2": 0.47, "asymmetry": 0.13, "isotope": "91Zr", "quadrupole_coupling_size_MHz": 2.01, "highest_NQR_line_MHz": 0.601}, "Zr4": {"Vzz_1e21_V_per_m2": -0.61, "asymmetry": 0.8, "isotope": "91Zr", "quadrupole_coupling_size_MHz": 2.61, "highest_NQR_line_MHz": 0.714}, "Zr5": {"Vzz_1e21_V_per_m2": -0.6, "asymmetry": 0.03, "isotope": "91Zr", "quadrupole_coupling_size_MHz": 2.55, "highest_NQR_line_MHz": 0.764}, "Zr6": {"Vzz_1e21_V_per_m2": -0.52, "asymmetry": 0.55, "isotope": "91Zr", "quadrupole_coupling_size_MHz": 2.2, "highest_NQR_line_MHz": 0.627}, "Zr7": {"Vzz_1e21_V_per_m2": -0.64, "asymmetry": 0.61, "isotope": "91Zr", "quadrupole_coupling_size_MHz": 2.73, "highest_NQR_line_MHz": 0.77}, "Zr8": {"Vzz_1e21_V_per_m2": -0.3, "asymmetry": 0.67, "isotope": "91Zr", "quadrupole_coupling_size_MHz": 1.27, "highest_NQR_line_MHz": 0.355}, "Co1": {"Vzz_1e21_V_per_m2": -0.29, "asymmetry": 0.33, "isotope": "59Co", "quadrupole_coupling_size_MHz": 2.94, "highest_NQR_line_MHz": 0.623}, "Co2": {"Vzz_1e21_V_per_m2": -0.46, "asymmetry": 0.4, "isotope": "59Co", "quadrupole_coupling_size_MHz": 4.7, "highest_NQR_line_MHz": 0.992}, "Co3": {"Vzz_1e21_V_per_m2": -1.63, "asymmetry": 0.27, "isotope": "59Co", "quadrupole_coupling_size_MHz": 16.6, "highest_NQR_line_MHz": 3.53}, "Co4": {"Vzz_1e21_V_per_m2": -1.44, "asymmetry": 0.11, "isotope": "59Co", "quadrupole_coupling_size_MHz": 14.6, "highest_NQR_line_MHz": 3.12}, "Rh1": {"Vzz_1e21_V_per_m2": 1.42, "asymmetry": 0.2}, "Rh2": {"Vzz_1e21_V_per_m2": 1.65, "asymmetry": 0.04}, "Rh3": {"Vzz_1e21_V_per_m2": -0.3, "asymmetry": 0.56}, "Rh4": {"Vzz_1e21_V_per_m2": 0.6, "asymmetry": 0.11}, "As1": {"Vzz_1e21_V_per_m2": -1.17, "asymmetry": 0.31, "Vzz_axis": "at 16° to its shortest bond (to Co)", "isotope": "75As", "quadrupole_coupling_size_MHz": 8.76, "highest_NQR_line_MHz": 4.45}, "As2": {"Vzz_1e21_V_per_m2": 2.06, "asymmetry": 0.64, "Vzz_axis": "at 49° to its shortest bond (to Co)", "isotope": "75As", "quadrupole_coupling_size_MHz": 15.5, "highest_NQR_line_MHz": 8.26}, "As3": {"Vzz_1e21_V_per_m2": -1.82, "asymmetry": 0.24, "Vzz_axis": "along b", "isotope": "75As", "quadrupole_coupling_size_MHz": 13.7, "highest_NQR_line_MHz": 6.9}, "As4": {"Vzz_1e21_V_per_m2": -0.78, "asymmetry": 0.73, "Vzz_axis": "along b", "isotope": "75As", "quadrupole_coupling_size_MHz": 5.83, "highest_NQR_line_MHz": 3.16}, "As5": {"Vzz_1e21_V_per_m2": -1.49, "asymmetry": 0.76, "Vzz_axis": "towards a neighbouring Rh", "isotope": "75As", "quadrupole_coupling_size_MHz": 11.2, "highest_NQR_line_MHz": 6.11}, "As6": {"Vzz_1e21_V_per_m2": 1.23, "asymmetry": 0.29, "Vzz_axis": "towards a neighbouring Co", "isotope": "75As", "quadrupole_coupling_size_MHz": 9.24, "highest_NQR_line_MHz": 4.68}, "As7": {"Vzz_1e21_V_per_m2": -2.5, "asymmetry": 0.29, "Vzz_axis": "along c (towards a neighbouring Rh)", "isotope": "75As", "quadrupole_coupling_size_MHz": 18.8, "highest_NQR_line_MHz": 9.51}, "As8": {"Vzz_1e21_V_per_m2": -2.17, "asymmetry": 0.34, "Vzz_axis": "at 89° to its shortest bond (to Co)", "isotope": "75As", "quadrupole_coupling_size_MHz": 16.3, "highest_NQR_line_MHz": 8.32}}}, "structure": {"cell": {"a": 7.292, "b": 4.194, "c": 13.94, "beta": 99.76}, "sites": [["Zr", "1a", 0, 0, 0], ["Zr", "1a", 0.2407, 0, 0.7484], ["Zr", "1a", 0.4882, 0, 0.4875], ["Zr", "1a", 0.7518, 0, 0.2484], ["Zr", "1b", 0.2354, 0.5, 0.2462], ["Zr", "1b", 0.4805, 0.5, 0.9935], ["Zr", "1b", 0.7386, 0.5, 0.7442], ["Zr", "1b", 0.9891, 0.5, 0.4877], ["Co", "1a", 0.0563, 0, 0.1851], ["Co", "1a", 0.3007, 0, 0.9333], ["Co", "1a", 0.8042, 0, 0.4295], ["Co", "1b", 0.3013, 0.5, 0.4283], ["Rh", "1a", 0.5504, 0, 0.6795], ["Rh", "1b", 0.0519, 0.5, 0.6807], ["Rh", "1b", 0.5548, 0.5, 0.1836], ["Rh", "1b", 0.8036, 0.5, 0.9343], ["As", "1a", 0.1178, 0, 0.3688], ["As", "1a", 0.3591, 0, 0.1192], ["As", "1a", 0.6066, 0, 0.8723], ["As", "1a", 0.8626, 0, 0.6107], ["As", "1b", 0.1217, 0.5, 0.8728], ["As", "1b", 0.3608, 0.5, 0.6103], ["As", "1b", 0.6171, 0.5, 0.3726], ["As", "1b", 0.8758, 0.5, 0.1244]], "relaxed_in": "r²SCAN", "starting_structure": "a calculated one from the Open Quantum Materials Database"}, "ground_state": {"method": "r²SCAN", "program": "dft", "energy_above_hull_meV_per_atom": 20, "magnetic_order": "none"}, "notes_on_the_results": {"notes": ["By Löwdin's projections, As2's p orbital along the axis of Vzz holds 1.28 electrons, and the two across it 1.29 each on average; As7's p orbital along the axis of Vzz holds 1.30 electrons, and the two across it 1.29 each on average; As8's p orbital along the axis of Vzz holds 1.30 electrons, and the two across it 1.28 each on average. These counts move charge from anions to cations, so they compare only between sites with like neighbours, and to about 0.03 electron. In our tests an imbalance of under 0.2 electron followed the gradient poorly."]}, "run_times": {"this_property": ["r²SCAN single point with electric field gradients (24 atoms, 100 k-points): 75 s on 16 vCPUs (Intel Xeon).", "r²SCAN single point (24 atoms, 100 k-points): 53 s on 16 vCPUs (AMD EPYC).", "Together these used 34 vCPU-minutes."]}}